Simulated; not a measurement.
{"formula": "LiAsSe2", "space_group": "Cc", "property": "point defect", "of": {"defect": "interstitial As"}, "method": {"name": "r²SCAN supercell at one k-point, searched from several starting structures in PBEsol, corrected for its size, and set against HSE06's band edges", "program": "VASP 6.6.1, with our DFT code for the band edges and the permittivity, and pydefect 0.10.1 for the correction"}, "notes": ["Charges from +3 to +1 were calculated, in a supercell of 48 atoms whose images lie 10.7 Å apart. There, at one mean-value k-point, away from Γ, VASP relaxed 13 defect structures with PBEsol, and then, with r²SCAN, the best at each charge that the defect held. A relaxation stops, often at its first step in the second functional, once it is predicted to gain under 4 meV more in the first or 8 meV in the second, and that gain is counted. One that runs out of steps may have up to 50 meV left. The size correction (after Kumagai and Oba) uses a static permittivity of 10.9 to 18.7 by axis."], "caution": "Some of these results are doubtful; see the notes after them.", "structure": {"cell": {"a": 12.48, "b": 5.612, "c": 5.637, "beta": 112.72}, "sites": [["Li", "4a", 0, 0.2323, 0], ["As", "4a", 0.2155, 0.283, 0.6711], ["Se", "4a", 0.0136, 0.2634, 0.5193], ["Se", "4a", 0.2574, 0.2869, 0.2768]], "relaxed_in": "r²SCAN", "starting_structure": "a measured one from the Crystallography Open Database"}, "values": {"host_band_gap_eV": 1.28, "stable_charges": [3, 1], "further_charges_may_be_stable": true, "transition_levels": [{"charges": "+3/+1", "above_valence_band_eV": 0.27, "below_conduction_band_eV": 1.01}], "formation_energy_with_fermi_level_at_valence_band_top_eV": {"+3": 0.57, "+2": 1.14, "+1": 1.12}, "formation_energy_with_fermi_level_in_mid_gap_eV": 1.76, "growth_for_these_energies": {"favours_the_defect": "most", "chemical_potentials_from_elements_at_0_K_eV": {"As": 0.0}, "in_equilibrium_with": ["elemental As"]}, "opposite_growth": {"chemical_potentials_from_elements_at_0_K_eV": {"As": -0.41}, "in_equilibrium_with": ["elemental Se", "solid Li₂Se from the Materials Project"], "adds_to_formation_energy_eV": 0.41}, "capture_of_a_carrier": {"charge_before": 3, "captures": "electron", "zero_phonon_line_eV": 0.72, "relaxation_energy_eV": 0.24, "mean_phonon_energy_meV": null, "huang_rhys_factor": null, "classical_barrier_to_nonradiative_capture_eV": null, "emission_peak_if_radiative_eV": 0.48, "emission_width_at_300_K_eV": 0.26}}, "ground_state": {"method": "r²SCAN", "program": "our DFT code", "energy_above_hull_meV_per_atom": 0, "magnetic_order": "none"}, "notes_on_the_results": {"notes": ["Aligned by the mean electrostatic potential, HSE06's valence-band top lies 0.21 eV below r²SCAN's, and its conduction-band bottom 0.15 eV above r²SCAN's, whose gap is 0.92 eV with the supercell's settings. Unless it is said below, a deep level stays put while those edges move, so its depth changes by that edge's shift.", "The level (+3/+1) takes more than one electron at once (negative U), and there the charge +2 lies 0.30 eV higher.", "At a charge of +3, it has 4 Se at 2.42 to 2.82 Å, 1 As at 2.92 Å and 1 Li at 2.95 Å. At a charge of +1, it has 3 Se at 2.41 to 2.91 Å, 1 As at 2.50 Å and 1 Li at 2.92 Å, and one As atom has moved 1.3 Å away from it.", "At a charge of +3 the defect can capture an electron from the conduction-band bottom, which frees 0.72 eV. The atoms then rearrange, by 57.3 amu^½ Å in mass-weighted distance, and give 0.24 eV to phonons, so the emission peaks at 0.48 eV. Of that relaxation, 0.16 eV is the correction for the cell's size, mostly for the ions' polarisation beyond it. The motion and its forces are only those within the cell. An atom moves by 1.5 Å or more, so that distance is too long if a like site lies nearer. They relax too little within the cell for the phonons' energy to be told from noise, but by a classical estimate the band is 0.26 eV wide at half its height at 300 K. As it came, that energy is 23 meV, for a Huang–Rhys factor of 10.6, which is only for information. The two states' parabolas cross 0.24 eV up, which is the classical barrier to capture without light. Any error in HSE06's gap passes into these energies. This capture is at the level (+3/+2), 0.57 eV above the valence-band top and 0.72 eV below the conduction-band bottom. That isn't among the levels above, since the state at a charge of +2 misses being stable by 0.30 eV where it comes nearest. In that state, with one unpaired electron and 63% of the atoms' spin on four As and three Se, it has 3 Se at 2.44 to 2.90 Å, 1 As at 2.53 Å and 1 Li at 2.90 Å, and one As atom has moved 0.9 Å away from it. One pair of parabolas doesn't describe so long a move, so the phonons' energy, the Huang–Rhys factor and the barrier can't be trusted. With so little relaxation the barrier can't be told from noise either. In our tests in GaN, this method's emission peaks were 0.15 to 0.9 eV too low.", "No run was made at a negative charge, since the search stops where PBEsol shows no level of the defect's own for more electrons, so such a state isn't ruled out. That near the valence-band top, and at so high a charge, (+3/+1) may not lie in the gap at all, given the error of the correction for the cell's size. The search stops at a charge of +3, though the defect has more electrons to lose. So a level may be missing, and the formation energy too high where the Fermi level is low.", "No charge more negative than +1 was calculated. The defect may rearrange again to take more carriers, so which of those are stable isn't known.", "These numbers aren't settled, and are only for information. With the Fermi level at the valence-band top, the formation energy came out at 2.38 eV at a charge of 0. Counted from the valence-band top, the runs put the level (+1/0) at 1.26 eV.", "The size correction reaches 1.6 eV, so the energy at a charge of +3 is less sure. Each charge's spin was chosen at a k-point that splits degenerate levels, and in PBEsol unless another came close there, so a higher one may be the true one. Only its likeliest places were calculated, so a lower one may have been missed. Only the nearest neighbours are listed, so longer bonds may be left out.", "The remaining notes are on the crystal's structure and ground state.", "Learned potentials relaxed some other structures of this formula and put them higher, and DFT didn't calculate them, so one may still be lower.", "At its size, the gap in r²SCAN is typically 20 to 40% too narrow, by our tests, and can be under half the real one."], "on_the_method": {"known_error": "This sort of defect wasn't checked systematically, but donors' levels deeper than 0.1 eV were 0.4 eV from measured ones on average, and anion vacancies' 0.6 eV; formation energies were 0.5 eV off for Schottky and Frenkel pairs, nearly all in halides, and a like calculation of neutral oxygen vacancies was 0.8 eV off."}}, "run_times": {"this_property": ["Our DFT code, r²SCAN single point (8 atoms, 48 k-points): 11 s on 4 vCPUs (AMD EPYC).", "Our DFT code, HSE06 single point with band energies (8 atoms, 100 k-points, bands at 3 k-points): 2.2 min on 16 vCPUs (AMD EPYC).", "Our DFT code, r²SCAN single point with band energies (8 atoms, 5×5×5 k-mesh, bands at 4 k-points): 14 s on 4 vCPUs (AMD EPYC).", "Our DFT code, r²SCAN DFPT Γ-point phonons, permittivity and Born charges with their ground state (8 atoms, 128 k-points, 432-point k-mesh for the density and further k-points of its own for the field's response): 2.6 min on 16 vCPUs (AMD EPYC).", "pydefect, finite-size charge corrections, 18 runs: 2 to 4 s each on 4 vCPUs (AMD EPYC), summing to 64 s.", "Its runs, timed or not, include those on the perfect crystal, and any on an element, but not those behind its hull of competing phases."]}}